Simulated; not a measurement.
{"conductor": "NbSi2 (C40)", "space_group": "P6_222 (180)", "shape": "a free-standing (0001) film", "atoms_in_the_bare_cut's_repeat": "Nb8Si16", "nominal_thickness_nm_at_r²SCAN's_lattice": 1.76, "series": ["The (0001) films of NbSi2 (C40)", "Conductors' bare films of about 1.8 nm in thickness"], "about": "The ballistic conductance counts the channels that are open along the current, with the atoms at rest. It's the most that this perfect periodic structure could pass, with ideal contacts, and isn't a resistivity: a real line conducts far less once it's longer than a mean free path, and roughness can scatter its surface's states most.", "method": "Plane-wave PAW DFT in VASP, in r²SCAN, PBEsol, RPBE and PBEsol+SOC, at 450 eV, with the datasets Si and Nb_pv, about 15 Å of vacuum and no dipole correction. The structure is r²SCAN's, and in PBEsol and RPBE it's scaled evenly to that method's own bulk volume, without being relaxed again. PBEsol+SOC adds spin–orbit coupling to PBEsol's converged potential, without further self-consistency. The self-consistent run, which gives the work function, has a Gaussian smearing of 0.06 eV, and k-points that span 60 Å or more. In its fixed potential we took the bands and their slopes at 111 k-points in r²SCAN. Our own script then continued each level linearly across its cell of that mesh, found the chemical potential at 300 K, and averaged the number of open channels over the electrons' energies. The bulk's values are calculated likewise, along the same direction. The nominal thickness is that of a layer that holds the conductor's atoms at the bulk's mean volume for an atom. The excess energy is at 0 K, over as much of the bulk crystal as its atoms make. 1 fΩ m² is 10⁻¹⁵ Ω m², and one quantum is 77.5 µS.", "structure_found_by": "It's a flat cut through the crystal. It keeps r²SCAN's bulk lattice along its plane, in the shortest repeat. PBEsol relaxed all its atoms, both as cut and from a shaken start with no symmetry. The shaken one ended no lower, to within 8 meV, so r²SCAN then relaxed the other. Longer repeats and other packings weren't searched, so it needn't be the lowest form, and a real film might reconstruct or break up. r²SCAN's relaxation has 0.1 eV of smearing, and k-points that span 40 Å or more. With those it also tried a start with parallel moments and one with mixed signs. No moment of 0.1 μB stayed that lowers the cell by 3 meV, so the final runs start with no spin.", "tests": "Our sums gave free electrons' exact conductance within 1% in one, two and three dimensions, but they can miscount at a node or a small gap, usually upwards, unless the mesh there is very fine. Several metals' bulk conductances are within about 1% of those that a second code, our DFT code, gave by another method, and CoSi's and CuAl2's within 3%. A finer mesh moved most tested bulks' by at most about 1%. In seven films, of Cu, Ru, Mo, NiAl, MoP, CoSi and NbAs, a cutoff of 600 eV, 5 Å more vacuum, denser k-points or a finer mesh for the bands moved r²SCAN's conductance by at most 1.1%, its excess energy by 0.4% and its work function by 0.03 eV (0.7%). ", "lab_check": "The conductance hasn't been checked against measurements. The work functions missed our check, on 24 clean faces of ten elements, in films of 1.5 nm or more, against Derry, Kern and Worth's recommended values (as arXiv:1902.07811 quotes them). On average r²SCAN's were 0.28 eV (5.9%) off, PBEsol's 0.20 eV (4.2%) and RPBE's 0.41 eV (8.7%), mostly too low, where our mark was 5%. Their changes between faces were 38 to 43% off, against a mark of 35%, though about 89% had the right sign.", "results": {"r²SCAN": {"ballistic_conductance_along": {"[11-20]": {"in_quanta_of_2e2_over_h_per_nm_of_width": 9.27, "per_area_of_the_cross_section_per_fOhm_m2": 0.409, "the_bulk's_per_fOhm_m2": 0.358, "over_the_bulk's": 1.14, "quanta_with_the_chemical_potential_shifted_by_eV": {"-0.2": 9.41, "-0.1": 9.2, "+0.1": 9.38, "+0.2": 8.76}, "conductivity_over_the_bulk's_if_all_states_had_one_lifetime": 0.785}, "[10-10]": {"in_quanta_of_2e2_over_h_per_nm_of_width": 8.84, "per_area_of_the_cross_section_per_fOhm_m2": 0.39, "the_bulk's_per_fOhm_m2": 0.344, "over_the_bulk's": 1.13, "quanta_with_the_chemical_potential_shifted_by_eV": {"-0.2": 8.96, "-0.1": 8.65, "+0.1": 8.88, "+0.2": 8.89}, "conductivity_over_the_bulk's_if_all_states_had_one_lifetime": 0.785}}, "density_of_states_at_the_chemical_potential_per_eV_and_atom_of_the_conductor": 0.578, "the_bulk's_density_of_states": 0.327, "work_function_eV": 4.0, "excess_energy_eV_per_atom": 0.247, "excess_energy_per_nominal_surface_J_m2": 2.38}, "PBEsol": {"lengths_scaled_by": 0.9958, "ballistic_conductance_along": {"[11-20]": {"in_quanta_of_2e2_over_h_per_nm_of_width": 9.66, "per_area_of_the_cross_section_per_fOhm_m2": 0.428, "the_bulk's_per_fOhm_m2": 0.36, "over_the_bulk's": 1.19, "quanta_with_the_chemical_potential_shifted_by_eV": {"-0.2": 9.21, "-0.1": 9.24, "+0.1": 9.92, "+0.2": 9.34}, "conductivity_over_the_bulk's_if_all_states_had_one_lifetime": 0.861}, "[10-10]": {"in_quanta_of_2e2_over_h_per_nm_of_width": 9.23, "per_area_of_the_cross_section_per_fOhm_m2": 0.409, "the_bulk's_per_fOhm_m2": 0.349, "over_the_bulk's": 1.17, "quanta_with_the_chemical_potential_shifted_by_eV": {"-0.2": 8.87, "-0.1": 8.8, "+0.1": 9.31, "+0.2": 9.2}, "conductivity_over_the_bulk's_if_all_states_had_one_lifetime": 0.836}}, "density_of_states_at_the_chemical_potential_per_eV_and_atom_of_the_conductor": 0.614, "the_bulk's_density_of_states": 0.353, "work_function_eV": 4.07, "excess_energy_eV_per_atom": 0.259, "excess_energy_per_nominal_surface_J_m2": 2.51}, "RPBE": {"lengths_scaled_by": 1.0076, "ballistic_conductance_along": {"[11-20]": {"in_quanta_of_2e2_over_h_per_nm_of_width": 9.59, "per_area_of_the_cross_section_per_fOhm_m2": 0.42, "the_bulk's_per_fOhm_m2": 0.354, "over_the_bulk's": 1.19, "quanta_with_the_chemical_potential_shifted_by_eV": {"-0.2": 9.08, "-0.1": 9.33, "+0.1": 9.66, "+0.2": 9.42}, "conductivity_over_the_bulk's_if_all_states_had_one_lifetime": 0.829}, "[10-10]": {"in_quanta_of_2e2_over_h_per_nm_of_width": 9.25, "per_area_of_the_cross_section_per_fOhm_m2": 0.405, "the_bulk's_per_fOhm_m2": 0.342, "over_the_bulk's": 1.18, "quanta_with_the_chemical_potential_shifted_by_eV": {"-0.2": 8.85, "-0.1": 8.81, "+0.1": 9.36, "+0.2": 9.27}, "conductivity_over_the_bulk's_if_all_states_had_one_lifetime": 0.814}}, "density_of_states_at_the_chemical_potential_per_eV_and_atom_of_the_conductor": 0.67, "the_bulk's_density_of_states": 0.365, "work_function_eV": 3.92, "excess_energy_eV_per_atom": 0.222, "excess_energy_per_nominal_surface_J_m2": 2.1}, "PBEsol+SOC": {"lengths_scaled_by": 0.9958, "ballistic_conductance_along": {"[11-20]": {"in_quanta_of_2e2_over_h_per_nm_of_width": 9.49, "per_area_of_the_cross_section_per_fOhm_m2": 0.42, "the_bulk's_per_fOhm_m2": 0.36, "over_the_bulk's": 1.17, "quanta_with_the_chemical_potential_shifted_by_eV": {"-0.2": 9.1, "-0.1": 9.1, "+0.1": 9.76, "+0.2": 9.2}, "conductivity_over_the_bulk's_if_all_states_had_one_lifetime": 0.82}, "[10-10]": {"in_quanta_of_2e2_over_h_per_nm_of_width": 9.07, "per_area_of_the_cross_section_per_fOhm_m2": 0.402, "the_bulk's_per_fOhm_m2": 0.349, "over_the_bulk's": 1.15, "quanta_with_the_chemical_potential_shifted_by_eV": {"-0.2": 8.68, "-0.1": 8.69, "+0.1": 9.04, "+0.2": 8.93}, "conductivity_over_the_bulk's_if_all_states_had_one_lifetime": 0.809}}, "density_of_states_at_the_chemical_potential_per_eV_and_atom_of_the_conductor": 0.614, "the_bulk's_density_of_states": 0.354}}, "agreement_on_the_conductance_per_area": {"[11-20]": {"range_across_methods_as_percent_of_their_mean": 4, "it_is": "above the bulk's in every method"}, "[10-10]": {"range_across_methods_as_percent_of_their_mean": 5, "it_is": "above the bulk's in every method"}}, "inside_the_film": {"about": "In r²SCAN.", "layers": 8, "spacings_of_the_top_layers_in_the_bulk_and_here_A": [[2.196, 2.191], [2.196, 2.202], [2.196, 2.195]]}, "structure_in_r²SCAN": {"repeat_A": [[4.8062, 0.0, 0.0], [2.4031, 4.1623, 0.0]], "currents'_directions": {"[11-20]": [1.0, 0.0, 0.0], "[10-10]": [0.866, -0.5, 0.0]}, "atoms_A": [["Si", 7.199, 5.595, 7.488], ["Si", 2.414, 2.729, 7.488], ["Nb", 4.806, 4.162, 7.559], ["Si", 3.541, 3.52, 9.681], ["Si", 6.071, 4.805, 9.681], ["Nb", 1.202, 2.081, 9.745], ["Si", 3.55, 4.808, 11.908], ["Si", 6.062, 3.516, 11.908], ["Nb", 3.605, 2.081, 11.897], ["Si", 7.211, 5.48, 14.096], ["Si", 2.402, 2.845, 14.096], ["Nb", 4.806, 4.162, 14.106], ["Si", 3.545, 3.505, 16.304], ["Si", 6.068, 4.82, 16.304], ["Nb", 1.202, 2.081, 16.294], ["Si", 3.536, 4.833, 18.492], ["Si", 6.077, 3.492, 18.492], ["Nb", 3.605, 2.081, 18.503], ["Si", 7.222, 5.469, 20.719], ["Si", 2.39, 2.855, 20.719], ["Nb", 4.806, 4.162, 20.655], ["Si", 3.639, 3.436, 22.912], ["Si", 5.974, 4.888, 22.912], ["Nb", 1.202, 2.081, 22.841]]}, "run_times": ["r²SCAN relaxation of a bulk crystal, in VASP, 2 runs (9 atoms): 94 to 308 s each on 16 vCPUs (AMD EPYC).", "r²SCAN bands of a bulk crystal, in VASP (9 atoms): 323 s on 32 vCPUs (AMD EPYC).", "PBEsol relaxation of a bulk crystal, in VASP, 2 runs (9 atoms): 70 to 167 s each on 16 vCPUs (AMD EPYC).", "PBEsol bands of a bulk crystal, in VASP (9 atoms): 148 s on 32 vCPUs (AMD EPYC).", "RPBE relaxation of a bulk crystal, in VASP, 2 runs (9 atoms): 39 to 211 s each on 16 vCPUs (AMD EPYC).", "RPBE bands of a bulk crystal, in VASP (9 atoms): 191 s on 32 vCPUs (Intel Xeon).", "PBEsol bands with spin–orbit coupling of a bulk crystal, in VASP (9 atoms): 907 s on 32 vCPUs (AMD EPYC).", "PBEsol relaxation of a film, in VASP, 2 runs (24 atoms): 633 to 1,354 s each on 32 vCPUs (AMD EPYC).", "r²SCAN relaxation of a film, in VASP (24 atoms): 1,586 s on 32 vCPUs (AMD EPYC).", "r²SCAN single point of a film, in VASP, 2 runs (24 atoms): 4,625 to 5,897 s each on 32 vCPUs (Intel Xeon).", "r²SCAN bands of a film, in VASP (24 atoms): 2,322 s on 32 vCPUs (Intel Xeon).", "r²SCAN single point of a bulk crystal, in VASP (9 atoms): 64 s on 16 vCPUs (AMD EPYC).", "PBEsol bands of a film, in VASP (24 atoms): 1,033 s on 32 vCPUs (AMD EPYC).", "PBEsol single point of a bulk crystal, in VASP (9 atoms): 87 s on 16 vCPUs (AMD EPYC).", "RPBE bands of a film, in VASP (24 atoms): 1,151 s on 32 vCPUs (AMD EPYC).", "RPBE single point of a bulk crystal, in VASP (9 atoms): 63 s on 16 vCPUs (AMD EPYC).", "PBEsol bands with spin–orbit coupling of a film, in VASP (24 atoms): 2,971 s on 32 vCPUs (AMD EPYC)."]}